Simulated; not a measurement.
{"formula": "Ba3Ti2TaO9", "space_group": "P-3m1", "property": "magnetic ordering temperature, exchange couplings and magnons", "method": {"name": "r²SCAN linear response, with a classical Monte Carlo", "program": "The DFT code and UppASD 6.0.2"}, "notes": ["These values belong to the calculated collinear order, which may well not be the real one, and another order would have others.", "The spins are turned slightly, with all the electrons free to relax, and the energy is mapped on E = −Σ J e·e over pairs of unit vectors, so a positive J favours parallel spins.", "The response leaves out the U with which the crystal was relaxed.", "The model leaves out anisotropy, which can hold a collinear order against a small gain.", "The Curie–Weiss temperature is much rougher than an ordering temperature, and can have the wrong sign where couplings compete.", "A coupling's neighbours are the number of such pairs that an atom of its first site has, on average.", "The values leave out spin–orbit coupling.", "The remaining notes are on the crystal's structure and ground state.", "r²SCAN+U can choose the wrong magnetic order, or give one to a crystal that really has none.", "A U can give moments to a compound with one d electron that really has none, as it does the metal SrVO₃, and VO₂, whose ions really pair."], "caution": "Some of these results are doubtful; see the notes after them.", "values": {"curie_temperature_K": null, "mean_field_temperature_K": null, "curie_weiss_temperature_K": 300, "model_keeps_the_order": false, "magnon_bandwidth_meV": null, "mean_spins_with_what_they_induce_μB": {"Ti": 0.46}, "chief_couplings": [{"pair": "Ti–Ti", "distance_Å": 3.96, "neighbours": 3, "J_meV": 29.3}, {"pair": "Ti–Ti", "distance_Å": 5.72, "neighbours": 6, "J_meV": 2.2}, {"pair": "Ti–Ti", "distance_Å": 5.83, "neighbours": 3, "J_meV": 2.3}, {"pair": "Ti–Ti", "distance_Å": 6.96, "neighbours": 3, "J_meV": -5.0}, {"pair": "Ti–Ti", "distance_Å": 9.01, "neighbours": 6, "J_meV": 1.1}, {"pair": "Ti–Ti", "distance_Å": 12.13, "neighbours": 6, "J_meV": -1.8}, {"pair": "Ti–Ti", "distance_Å": 12.13, "neighbours": 6, "J_meV": 0.3}]}, "structure": {"cell": {"a": 5.721, "c": 6.99}, "sites": [["Ba", "1a", 0, 0, 0], ["Ba", "2d", "1/3", "2/3", 0.3312], ["Ti", "2d", "1/3", "2/3", 0.8432], ["Ta", "1b", 0, 0, 0.5], ["O", "3e", 0.5, 0, 0], ["O", "6i", 0.1653, 0.8347, 0.6656]], "relaxed_in": "r²SCAN+U (U = 1.4 eV on Ti)", "starting_structure": "a guess, made by putting other elements into another crystal's structure, and relaxing or resizing it with learned potentials"}, "ground_state": {"method": "r²SCAN+U", "program": "dft", "energy_above_hull_meV_per_atom": 3, "magnetic_order": "ferromagnetic", "kind_of_order_is_decided_in_this_method": false}, "notes_on_the_results": {"notes": ["An oxide or a halide without a gap is often a false metal, whose couplings can be far from the real crystal's.", "In this calculation it is a metal.", "All of one atom's couplings add up to: Ti +77.6 meV. The model fades them out between 12 and 24 Å, and each sum is of the faded ones, though the chief couplings are given whole.", "Cooled in UppASD, the model ends in another collinear order, 9.6 meV per spin below this order. That gain is 19.8% of the cooled state's energy. In that state the Ti–Ti pairs at 5.83 Å that are parallel in this order have a mean cosine of −1.00, and the Ti–Ti pairs at 12.13 Å that are parallel in this order have a mean cosine of −1.00.", "In a classical Monte Carlo (UppASD) the cooled state orders at 220 K, against 375 K in mean field. Since that state isn't the collinear order that was calculated, neither of its temperatures is given as a value. Couplings from small turns may not hold so far from the calculated order, so they suggest only that turning some spins would lower it. Moments this small change their size as they turn, which the model leaves out, so the temperatures may be wrong by a factor of two or more.", "The response is on a k-mesh of 525 points, with a smearing of 0.1 eV.", "A metal's distant couplings converge slowly. In our test on 142 metals of up to 16 atoms, by the force theorem, a k-mesh 1.5 times as fine, with the couplings faded out by 36 Å, changed the mean-field temperature by a median 1%. It changed those stiffnesses and magnon speeds that we would give as values by a median 3%, and one in ten by over 14%, and it reversed the order's stability against small turns in 9 of the metals.", "The remaining notes are on the crystal's structure and ground state.", "The magnetic order is undecided, since the lowest states are too close to rank with confidence.", "The Ti ions lie on a symmetry axis and, by a rough count from the net moment, may have their d level partly filled, and no run started from a Jahn–Teller distortion that alternates from ion to ion. So r²SCAN+U could have missed a gap that needs such a distortion, or an order of the orbitals or charges.", "The ground state's Fermi level lies about 0.8 eV above a gap of about 2.2 eV, with 1 electron between them for every 15 atoms.", "The crystal comes out as a metal with its U, which suits insulators: a U favours moments, and an order of charges or orbitals that would open a gap can be missed."]}, "run_times": {"this_property": ["r²SCAN single point (15 atoms, 100 k-points, spin-polarised, light settings): 13 s on 4 vCPUs (AMD EPYC).", "r²SCAN single point with exchange couplings (15 atoms, 525 k-points, spin-polarised): 8.6 min on 8 vCPUs (Intel Xeon).", "UppASD, classical Heisenberg Monte Carlo temperature scan with the model's ground state (2 spins and 594 couplings per cell, supercells of some thousands of spins): 6.3 min on 2 vCPUs (AMD EPYC).", "Together these used 83 vCPU-minutes."]}}